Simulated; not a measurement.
{"formula": "NbMnCo", "space_group": "Imma", "property": "orbital make-up of the electronic states", "method": {"name": "r²SCAN, with Löwdin's projections of the states", "program": "our DFT code", "known_error": "In our tests on 61 crystals, our DFT code and VASP agreed within 0.05 eV on a centre and 1 point on a share nine times in ten, but another choice of orbitals often changes a share by 10 to 60% of itself, and typically moves a centre by 0.1 eV, or by 0.3 for an early metal's d and 0.7 for a metal's p."}, "notes": ["Our DFT code projects the states on free atoms' orbitals, made orthogonal by Löwdin's method, and our own script averages over energy, so counts and shares are approximate.", "A shell's centre is the mean energy of the middle 80% of its filled states, over all its element's atoms, and its marks are the means around their 10% and 90% points. Its count includes its share of the bonds, so a formally empty shell has one too.", "Energies are from the Fermi level, and states are counted down to −12 eV, or −17 for Nb 4d. A shell may have gaps between its marks, so its centre is a mean and needn't be a level. Weight in a distant band can pull a mark far out, and the centre too.", "Densities of states are of both spins, and are converged to about 5%, except beside narrow peaks and in dips. Those at the Fermi level are averaged over about 0.1 eV, so beside a steep edge they take in its tail.", "The rest of the states lies in shells that aren't named, such as most elements' outer s, or in no orbital, as between the atoms. Most metals' empty p shells aren't projected on, so their neighbours' counts and shares take in part of that weight.", "The remaining notes are on the crystal's structure and ground state.", "r²SCAN puts the magnetic metals Cr, Fe and Co too low in energy beside many of their compounds, so one that has been made can seem unstable, most of all where that element is among its competing phases.", "r²SCAN can give a metal moments that are too large, or that the real one lacks, and can choose the wrong order."], "values": {"filled_shells": {"Nb 4d": {"electrons_per_atom": 4.4, "centre_eV": -2.27, "lower_mark_eV": -4.6, "upper_mark_eV": -0.3}, "Mn 3d": {"electrons_per_atom": 5.7, "centre_eV": -2.77, "lower_mark_eV": -4.4, "upper_mark_eV": -0.8}, "Co 3d": {"electrons_per_atom": 7.8, "centre_eV": -2.11, "lower_mark_eV": -3.8, "upper_mark_eV": -0.7}}, "states_at_the_fermi_level_per_eV_per_atom": 0.99, "mean_states_per_eV_per_atom_in_ranges_from_the_fermi_level": {"−1.5 to 0 eV": 1.24, "−0.3 to 0 eV": 1.27, "0 to 0.3 eV": 0.83, "0 to 1.5 eV": 1.04}, "shares_at_the_fermi_level_percent": {"Nb 4d": 44, "Co 3d": 28, "Mn 3d": 17, "the rest": 11}, "states_at_the_fermi_level_per_eV_per_atom_of_its_element": {"Nb 4d": 1.31, "Mn 3d": 0.51, "Co 3d": 0.82}}, "structure": {"cell": {"a": 4.789, "b": 4.912, "c": 6.809}, "sites": [["Nb", "4e", 0, 0.25, 0.6285], ["Mn", "4c", 0.25, 0.25, 0.25], ["Co", "4a", 0, 0, 0]], "relaxed_in": "r²SCAN", "starting_structure": "a calculated one from the Alexandria database"}, "ground_state": {"method": "r²SCAN", "program": "our DFT code", "energy_above_hull_meV_per_atom": 101, "magnetic_order": "antiferromagnetic"}, "notes_on_the_results": {"notes": ["Within 1.5 eV of the Fermi level the density of states, per eV and atom and averaged over about 0.1 eV, is highest (1.98) at −1.20 eV. Within 1.5 eV of the Fermi level it is lowest (0.71) at +0.35 eV."]}, "run_times": {"this_property": ["Our DFT code, r²SCAN single point with density of states (6 atoms, 10×10×10 k-mesh, 19×19×19 k-mesh for the density of states, spin-polarised): 1.7 min on 16 vCPUs (AMD EPYC)."]}}